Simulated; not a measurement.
{"formula": "CH6Cl5Hg2N3", "space_group": "C222_1", "property": "Bader charges", "method": {"name": "r²SCAN+rVV10, with Bader's analysis of the density", "program": "our DFT code", "known_error": "In our tests on over 100 crystals, our DFT code's and VASP's mean charges of an element differed by 0.01 e in the median, and by about 0.3 e at most, in perchlorates, where our DFT code's match a calculation with all the electrons."}, "notes": ["Sites are numbered by element in the order of the structure's list, and are given only where an element's atoms differ by 0.05 e or more.", "A Bader charge is not an oxidation state: in a salt it's usually smaller, and in an alloy it also counts how the atoms share the space.", "Our own script averages the atoms' charges, and gives any maximum of the density on a bond between two like atoms of a non-metal or metalloid to those atoms.", "The values leave out spin–orbit coupling.", "The remaining notes are on the crystal's structure and ground state.", "The gap in r²SCAN+rVV10 is typically 20 to 30% too narrow, by our tests."], "values": {"mean_charges_e": {"Hg": 0.88, "C": 1.87, "N": -1.3, "H": 0.48, "Cl": -0.52}, "charges_of_unlike_sites_e": {"Cl1": -0.62, "Cl2": -0.51, "Cl3": -0.49}, "mean_basin_volumes_Å3": {"Hg": 21.9, "C": 4.3, "N": 16.7, "H": 3.2, "Cl": 30.1}}, "structure": {"cell": {"a": 3.906, "b": 15.044, "c": 18.242}, "sites": [["Hg", "8c", 0.1603, 0.1341, 0.4628], ["C", "4b", 0, 0.3833, 0.25], ["N", "4b", 0, 0.2949, 0.25], ["N", "8c", 0.1478, 0.4273, 0.3046], ["H", "8c", 0.087, 0.2595, 0.2932], ["H", "8c", 0.1082, 0.4932, 0.3108], ["H", "8c", 0.2502, 0.3941, 0.3475], ["Cl", "4a", 0.3433, 0, 0], ["Cl", "8c", 0.1383, 0.2013, 0.5797], ["Cl", "8c", 0.1666, 0.1068, 0.3366]], "relaxed_in": "r²SCAN+rVV10", "starting_structure": "a calculated one from the Materials Project"}, "ground_state": {"method": "r²SCAN+rVV10", "program": "our DFT code", "energy_above_hull_meV_per_atom": 26, "magnetic_order": "none"}, "run_times": {"this_property": ["Our DFT code, r²SCAN+rVV10 single point with Bader charges (34 atoms, 96 k-points): 43 s on 16 vCPUs (Intel Xeon)."]}}